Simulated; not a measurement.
{"formula": "In3Ga3Sn", "space_group": "R-3", "property": "electric field gradients and quadrupole couplings", "method": {"name": "r²SCAN", "program": "dft", "known_error": "In our tests on 74 crystals, 83 quadrupole couplings of various elements lay typically 10% from the measured ones, and within 25% four times in five, though small ones can be far off."}, "notes": ["The gradients are for atoms at rest. Vzz is the tensor's principal value of largest size. A coupling is the size of eQVzz/h, for the isotope's tabulated quadrupole moment Q (Stone, IAEA, INDC(NDS)-0833, 2021).", "Spin–orbit coupling is left out, which can move the gradients at and beside In and Sn. In our tests it moved some heavy elements' by next to nothing, and Bi's in Bi₂Se₃ by over half.", "The remaining notes are on the crystal's structure and ground state.", "r²SCAN puts grey tin, the reference for Sn, about 0.1 eV per atom too far below white tin, the metal (against the real difference in Mehl et al., arXiv:2010.07168). So a metal's formation energy can be about 0.1 eV too high for each Sn atom, as our fit to measured intermetallics also finds, with a wide scatter. That changes its energy above the hull only where elemental Sn is a competing phase."], "caution": "Some of these results are doubtful; see the notes after them.", "structure": {"cell": {"a": 8.206, "c": 17.119}, "sites": [["In", "18f", 0.1119, 0.2544, 0.4214], ["Ga", "18f", 0.1269, 0.28, 0.9465], ["Sn", "6c", 0, 0, 0.1794]], "relaxed_in": "r²SCAN", "starting_structure": "a calculated one from the Alexandria database"}, "values": {"sites": {"In": {"Vzz_1e21_V_per_m2": 4.74, "asymmetry": 0.43, "isotope": "115In", "quadrupole_coupling_size_MHz": 88.6, "highest_NQR_line_MHz": 14.5}, "Ga": {"Vzz_1e21_V_per_m2": 3.6, "asymmetry": 0.4, "Vzz_axis": "at 83° to its shortest bond (to Ga)", "isotope": "69Ga", "quadrupole_coupling_size_MHz": 14.9, "highest_NQR_line_MHz": 7.65}, "Sn": {"Vzz_1e21_V_per_m2": null}}}, "ground_state": {"method": "r²SCAN", "program": "dft", "energy_above_hull_meV_per_atom": 108, "magnetic_order": "none"}, "notes_on_the_results": {"notes": ["In 10²¹ V/m², Vzz comes out as −0.69 (asymmetry 0.00) at Sn. That isn't given as a value, since it changes much with the k-points.", "By Löwdin's projections, Ga's p orbital along the axis of Vzz holds 0.55 electrons, and the two across it 0.64 each on average. These counts move charge from anions to cations, so they compare only between sites with like neighbours, and to about 0.03 electron. In our tests an imbalance of under 0.2 electron followed the gradient poorly.", "At In, a coarser mesh of k-points may change the gradient by up to a quarter, or by 0.04 × 10²¹ V/m² where it is small.", "The remaining notes are on the crystal's structure and ground state.", "The crystal's relaxation moved far from the starting structure.", "Started from a learned potential's guess instead, DFT relaxes the crystal into another form, with space group R-3 and 25.58 Å³ per atom, which is 6 meV per atom lower, and which the energy above the hull doesn't count."]}, "run_times": {"this_property": ["r²SCAN single point with electric field gradients, 2 runs (14 atoms): 10 s (324 k-points) and 22 s (640 k-points) on 16 vCPUs (AMD EPYC).", "r²SCAN single point (14 atoms, 324 k-points): 15 s on 16 vCPUs (AMD EPYC).", "Together these used 13 vCPU-minutes."]}}